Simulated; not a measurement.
{"formula": "PdS", "space_group": "P4_2/m", "property": "relaxed structure and ground state", "method": {"name": "r²SCAN-L", "program": "VASP 6.6.1", "in_general": "The crystal is relaxed with density functional theory in VASP, a plane-wave PAW code, using r²SCAN-L, a meta-GGA functional that takes the density's Laplacian in place of the orbitals' kinetic energy, with spin. DFT starts from a learned potential's guess (PET-MAD or PET-OMat) where that lies near the starting structure, and from the starting structure too where the guess goes far. A few collinear magnetic orders are tried wherever a moment survives, and the relaxation keeps the starting symmetry unless such an order lowers it. All this is at 0 K, for perfectly ordered crystals, without zero-point energy, spin–orbit coupling, a Hubbard U or long-range dispersion forces. VASP gives the energies, forces and stresses, and our own optimiser moves the atoms and the cell, with the stress corrected for the finite cutoff. With moments it converges badly in VASP at these settings. In our tests on 16 small magnets a tenth of its runs failed, and only four crystals had a result after four or more hours on 16 CPUs. Four elements that it doesn't take here converged in it to energies that seem too low by over 0.1 eV per atom, and a compound could do the same.", "caveats": ["In our tests this functional took one or more elements, which it isn't run on, to energies that seem too low by over 0.1 eV per atom. A compound could do the same."]}, "structure": {"cell": {"a": 6.511, "c": 6.677}, "sites": [["Pd", "2c", 0, 0.5, 0], ["Pd", "2e", 0, 0, 0.25], ["Pd", "4j", 0.4676, 0.2574, 0], ["S", "8k", 0.1929, 0.308, 0.2291]], "relaxed_in": "r²SCAN-L", "starting_structure": "a measured one from the Crystallography Open Database", "before_relaxation": {"space_group": "P4_2/m", "cell": {"a": 6.429, "c": 6.611}, "sites": [["Pd", "2c", 0, 0.5, 0], ["Pd", "2e", 0, 0, 0.25], ["Pd", "4j", 0.4678, 0.2571, 0], ["S", "8k", 0.1936, 0.3075, 0.229]]}}, "values": {"volume_Å3_per_atom": 17.69, "density_g_per_cm3": 6.5, "formation_energy_eV_per_atom": -0.443, "band_gap_eV": 0.08, "least_direct_gap_eV": 0.18, "magnetic_order": "none"}, "measured": ["Measured at an unlisted temperature: a = 6.429 Å and c = 6.611 Å (Brese et al., Acta Crystallographica C, 1985; COD 9013399). The relaxed volume is 3.6% larger. In the measured cell, the relaxed fractional coordinates put every atom within 0.01 Å of its measured place."], "notes_on_the_results": {"notes": ["Relaxed PdS: space group P4_2/m, 16 atoms in the primitive cell, 17.69 Å³ per atom, 6.50 g/cm³", "Neighbours: Pd1 has 4 S at 2.34 Å [PdS₄ square, angles 82 to 98°]. Pd2 has 4 S at 2.37 Å [PdS₄ square]. Pd3 has 4 S (2 at 2.36 and 2 at 2.38 Å) [PdS₄ square, angles 80 to 100°]. S has 4 Pd at 2.34 to 2.38 Å. The shortest Pd–Pd distance is 3.19 Å.", "Formation energy: −0.443 eV per atom, from fcc Pd (space group Fm-3m, ferromagnetic in r²SCAN-L, unlike the real metal) and orthorhombic S₈ (space group Fddd).", "Magnetism: no moments. No lower state came from starting with parallel spins.", "Band gap (r²SCAN-L): 0.08 eV, indirect, from Z to Γ. The least direct gap is 0.18 eV, at Γ."]}, "run_times": {"this_calculation": ["VASP, r²SCAN-L single point, 2 runs (16 atoms, light settings): 4.5 min (3×3×3 k-mesh, spin-polarised) and 5.8 min (96 k-points) on 4 vCPUs.", "VASP, r²SCAN-L single point, 3 runs (16 atoms): from 4.8 min (128 k-points) to 5.8 min (144 k-points) on 16 vCPUs (AMD EPYC), summing to 16 min.", "The learned potential PET-OMat, finite-difference Hessian to precondition DFT's relaxation, 2 runs (16 atoms): 10 to 12 s each on 4 vCPUs.", "VASP, r²SCAN-L relaxation, 2 runs (16 atoms, 3 steps): 5.4 min (36 k-points) and 7.9 min (96 k-points) on 16 vCPUs (AMD EPYC).", "VASP, r²SCAN-L single point with band energies (16 atoms, 144 k-points, bands at 96 k-points): 7.5 min on 16 vCPUs (AMD EPYC).", "Together these used 10 vCPU-hours."]}}